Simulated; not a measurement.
{"step": "MoCp(NO)* → Mo(Cp)* + NO*", "abbreviations": {"Cp": "cyclopentadienyl, C5H5"}, "face": "Mo(111)", "about": "Part of a network of reactions for the thermal atomic layer deposition of Mo on itself. The slab was cut from the crystal at rev-vdW-DF2's lattice (a = 3.149 Å), and is 9.7 Å thick, with its lowest 50% of atoms held. In rev-vdW-DF2 its surface energy is 8% above that of the lowest face that was tried, (110). In rev-vdW-DF2's tests of this slab with Cl, CO and an adatom, a finer k-mesh than the energies' moved an energy of adsorption by up to 0.03 eV (1.5%), a wider cell (where the site was the same) by 0.010 eV (0.6%), and more held layers by 0.06 eV (3.7%), where the percentages are of those energies' mean size.", "method": "Plane-wave PAW DFT in our DFT code. rev-vdW-DF2 made the structures and vibrations, from starts that learned potentials proposed, and r²SCAN+rVV10, optB88-vdW and RPBE are single points on those structures. optB88-vdW is close kin to rev-vdW-DF2, so their agreement shows little, and RPBE has no dispersion, so it binds large fragments too weakly. A star marks what is adsorbed. Each fragment is alone in its cell on a clean face, where a film that grows is crowded and rough. Energies are electronic, with no zero-point energy unless they say so. The slab is Mo84, with its lowest 42 atoms held, in a cell of 1.20 nm² by 27.5 Å, with a dipole correction. Its k-mesh is 2×2 shifted for structures and 3×3 shifted for energies, which are extrapolated from a Gaussian smearing of 0.2 eV. Each energy had a search for lower electronic states. rev-vdW-DF2's also tested for a magnet, and the other methods have spin only where it found one. Wavenumbers are with the slab held still, so by the reduced mass the stretch of a bond to one of its atoms is too low, by up to about half where that atom is much the lighter. Reactants and products are each at their lowest found, and apart, from runs that aren't among those timed here. Atoms count as bonded within 1.22 times the sum of their covalent radii plus 0.1 Å, and hollows of different stacking aren't told apart.", "search": "The learned potential PET-MAD began 18 scans and 40 guesses with the bonds half made, and refined the lowest, which it also tried at 24 other places. Another learned potential climbed from 32 copies of the lowest tops. DFT tried 2 of the lowest paths, and a lower one may exist. Moves between sites and conformers are taken to be faster than the step. One calculator jumped between all these structures, which is the likely cause of any warning on its trajectory's energy.", "known_errors": ["Against 15 barriers of small molecules on Ru, Rh, Ir and NiAl, derived from measurements (three are those of functionals that match molecular beams, one of them RPBE), the mean absolute error was 0.41 eV (46% of the mean size) in rev-vdW-DF2, 0.50 (55%) in r²SCAN+rVV10, 0.35 (39%) in optB88-vdW and 0.16 (18%) in RPBE. On average rev-vdW-DF2 put the 7 from the gas 0.56 eV (77%) too low, the 5 splittings on the surface 0.29 eV (31%) too low and the 3 recombinations 0.28 eV (22%) too high. In rev-vdW-DF2, 29 differences between them of over 0.2 eV (0.87 on average) were 58% off, and 86% had the right sign. So rev-vdW-DF2 missed our pass mark (0.2 eV and 25%, with differences under 50% off and 85% right in sign). RPBE met it. Trends between faces are barely tested. No measured case had a halogen, a precursor or a large ligand, or was on Mo or a silicide.", "In all 26 whole reactions that were checked against tabulated enthalpies (of metal halides, carbonyls and RuO₄), all four methods put the way from the gaseous precursor to the film too far uphill, by a mean 1.6 to 1.9 eV a molecule (47% to 57% of the mean size). Their spread doesn't show this error, and how it's shared among the steps is unknown.", "A random 162 steps were searched again on PET-MAD alone, about three times as hard and from another seed. In rev-vdW-DF2 its top was over 0.1 eV lower (about 14% of a typical barrier) in 24, and that much higher in 11. Only 10 of the lower ones were converged saddles that lead to the products, and those were at most 0.5 eV lower.", "As a test of the program alone, VASP made r²SCAN+rVV10 single points on the same structures for 1099 steps of smaller fragments without spin. Its barriers differed from our DFT code's by a mean 0.004 eV (0.6% of their mean size), and by at most 0.03."], "outcome": "On the lowest proposed path DFT couldn't converge this step's saddle, so the barrier is only an estimate, which may be too high or too low. The top is no stationary point: DFT relaxed it with its reacting coordinates held where PET-MAD's path was highest, and with springs on any other bond within the adsorbate that was about to part. ", "reaction_energy_eV": {"rev-vdW-DF2": -0.72, "r²SCAN+rVV10": -0.69, "optB88-vdW": -0.7, "RPBE": -0.93, "range": "0.24 eV, 32% of their mean size (0.03 eV without RPBE)", "signs": "agree"}, "in_rev-vdW-DF2": {"apart": {"MoCp(NO)*": "Mo to 7 Mo; C to 1 Mo (×5); N to 2 Mo; O to 1 Mo", "Mo(Cp)*": "Mo to 7 Mo", "NO*": "N to 4 Mo; O to 1 Mo"}, "at_the_top": {"bonds_to_the_slab_Å": {"Mo1–Mo(s)": [2.54, 2.59, 2.72, 2.76, 2.94, 3.02, 3.1], "C2–Mo(s)": [2.37], "C4–Mo(s)": [2.35, 2.48], "C6–Mo(s)": [2.38, 2.47], "C8–Mo(s)": [2.39], "N12–Mo(s)": [2.02, 2.03], "O13–Mo(s)": [2.08]}, "own_bonds_Å": {"Mo1–C2": 2.46, "C2–C4": 1.5, "C4–C6": 1.5, "Mo1–C8": 2.41, "C6–C8": 1.49, "Mo1–C10": 2.17, "C2–C10": 1.45, "C8–C10": 1.45, "N12–O13": 1.35}, "bader_charge_e": -1.87, "bader_charges_e": {"Mo1": 0.41, "C2": -0.26, "C4": -0.28, "C6": -0.27, "C8": -0.26, "C10": -0.2, "N12": -0.57, "O13": -0.64}, "work_function_eV": {"clean": 4.27, "with_it": 4.03}, "d_band_centre_of_the_bonded_atoms_when_clean_eV": -0.16, "largest_move_of_a_slab_atom_Å": 0.24, "structure_Å": "Mo1 0.00 0.00 0.91; C2 -0.58 -1.95 2.30; H3 -1.52 -2.22 2.78; C4 0.29 -2.97 1.62; H5 0.14 -4.03 1.86; C6 1.68 -2.42 1.65; H7 2.52 -3.10 1.88; C8 1.61 -1.10 2.34; H9 2.48 -0.66 2.85; C10 0.27 -0.91 2.86; H11 0.00 -0.28 3.71; N12 -2.34 1.32 1.03; O13 -3.52 1.40 1.67; Mo(s) 0.10 -0.09 -1.62; Mo(s) -2.42 0.32 -0.73; Mo(s) 0.93 -2.54 -0.61; Mo(s) 1.78 1.85 -0.68; Mo(s) -0.80 2.37 0.22; Mo(s) 2.55 -0.62 0.19; Mo(s) -1.53 -2.15 0.14; Mo(s) -4.88 0.95 0.15"}}, "run_times": ["a search for a fragment's poses with the learned potential PET-MAD (97 atoms): 829 s on 16 vCPUs (AMD EPYC).", "a search for a step's saddles with the learned potential PET-MAD (97 atoms): 1,700 s on 16 vCPUs (Intel Xeon).", "rev-vdW-DF2 search for a saddle and its ends in our DFT code, with the learned potential PET-MAD choosing the steps, 2 runs (97 atoms): 364 to 4,153 s each on 16 vCPUs (AMD EPYC, Intel Xeon).", "rev-vdW-DF2 relaxation of a slab in our DFT code (84 atoms): 71 s on 16 vCPUs (Intel Xeon).", "rev-vdW-DF2 single point on a slab in our DFT code, with a search for lower electronic states, 3 runs (84 to 97 atoms): 73 to 1,450 s each on 16 vCPUs (AMD EPYC, Intel Xeon).", "r²SCAN+rVV10 single point on a slab in our DFT code, with a search for lower electronic states, 2 runs (84 to 97 atoms): 220 to 810 s each on 16 vCPUs (AMD EPYC, Intel Xeon).", "optB88-vdW single point on a slab in our DFT code, with a search for lower electronic states, 2 runs (84 to 97 atoms): 70 to 295 s each on 16 vCPUs (AMD EPYC, Intel Xeon).", "RPBE single point on a slab in our DFT code, with a search for lower electronic states, 2 runs (84 to 97 atoms): 80 to 483 s each on 16 vCPUs (AMD EPYC, Intel Xeon).", "searches for saddles and their ends with a learned potential, and not DFT (97 atoms): 35 s on one shared H100.", "rev-vdW-DF2 force constants of an adsorbate by finite differences in our DFT code, 3 runs (97 atoms): 986 to 2,645 s each on 16 vCPUs (Intel Xeon)."]}